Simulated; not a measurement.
{"formula": "CrMo2Te4Se2", "space_group": "R3m", "property": "orbital make-up of the electronic states", "method": {"name": "r²SCAN+rVV10, with Löwdin's projections of the states", "program": "our DFT code", "known_error": "In our tests on 61 crystals, our DFT code and VASP agreed within 0.05 eV on a centre and 1 point on a share nine times in ten, but another choice of orbitals often changes a share by 10 to 60% of itself, and typically moves a centre by 0.1 eV, or by 0.3 for an early metal's d and 0.7 for a metal's p."}, "notes": ["Our DFT code projects the states on free atoms' orbitals, made orthogonal by Löwdin's method, and our own script averages over energy, so counts and shares are approximate.", "A shell's centre is the mean energy of the middle 80% of its filled states, over all its element's atoms, and its marks are the means around their 10% and 90% points. Its count includes its share of the bonds, so a formally empty shell has one too.", "Energies are from the Fermi level, and states are counted down to −17 eV. A shell may have gaps between its marks, so its centre is a mean and needn't be a level. Weight in a distant band can pull a mark far out, and the centre too.", "Densities of states are of both spins, and are converged to about 5%, except beside narrow peaks and in dips. Those at the Fermi level are averaged over about 0.1 eV, so beside a steep edge they take in its tail.", "The rest of the states lies in shells that aren't named, such as most elements' outer s, or in no orbital, as between the atoms. Most metals' empty p shells aren't projected on, so their neighbours' counts and shares take in part of that weight.", "These states are calculated without spin–orbit coupling, which would split Se 4p and Te 5p.", "The remaining notes are on the crystal's structure and ground state.", "Without a U, r²SCAN+rVV10 can turn an insulating sulfide or selenide with moments into a metal, as r²SCAN did GaV₄S₈ in our tests, though most such metals had no gap in HSE06 either.", "r²SCAN+rVV10 can give a metal moments that are too large, or that the real one lacks, and can choose the wrong order."], "caution": "The crystal's structure or ground state is in some doubt; see the notes after the results.", "structure": {"cell": {"a": 3.506, "c": 60.007}, "sites": [["Cr", "3a", 0, 0, 0], ["Mo", "3a", 0, 0, 0.2254], ["Mo", "3a", 0, 0, 0.7734], ["Te", "3a", 0, 0, 0.0767], ["Te", "3a", 0, 0, 0.1369], ["Te", "3a", 0, 0, 0.8619], ["Te", "3a", 0, 0, 0.9221], ["Se", "3a", 0, 0, 0.3085], ["Se", "3a", 0, 0, 0.3582]], "relaxed_in": "r²SCAN+rVV10", "starting_structure": "a calculated one from the Alexandria database"}, "values": {"filled_shells": {"Cr 3d": {"electrons_per_atom": 4.9, "centre_eV": -2.05, "lower_mark_eV": -5.0, "upper_mark_eV": -0.5}, "Mo 4d": {"electrons_per_atom": 5.5, "centre_eV": -2.21, "lower_mark_eV": -6.1, "upper_mark_eV": -0.4}, "Te 5s": {"electrons_per_atom": 1.8, "centre_eV": -11.22, "lower_mark_eV": -12.4, "upper_mark_eV": -6.6}, "Te 5p": {"electrons_per_atom": 4.0, "centre_eV": -3.02, "lower_mark_eV": -5.2, "upper_mark_eV": -0.8}, "Se 4p": {"electrons_per_atom": 4.4, "centre_eV": -2.91, "lower_mark_eV": -5.0, "upper_mark_eV": -0.9}}, "states_at_the_fermi_level_per_eV_per_atom": 0.25, "mean_states_per_eV_per_atom_in_ranges_from_the_fermi_level": {"−1.5 to 0 eV": 0.91, "−0.3 to 0 eV": 0.56, "0 to 0.3 eV": 0.18, "0 to 1.5 eV": 0.21}, "shares_at_the_fermi_level_percent": {"Cr 3d": 27, "Mo 4d": 27, "Se 4p": 26, "Te 5p": 15, "Te 5s": 1, "the rest": 3}, "states_at_the_fermi_level_per_eV_per_atom_of_its_element": {"Cr 3d": 0.61, "Mo 4d": 0.3, "Te 5s": 0.006, "Te 5p": 0.081, "Se 4p": 0.29}}, "ground_state": {"method": "r²SCAN+rVV10", "program": "our DFT code", "energy_above_hull_meV_per_atom": 109, "magnetic_order": "antiferromagnetic", "kind_of_order_is_decided_in_this_method": false}, "notes_on_the_results": {"notes": ["Within 1.5 eV of the Fermi level the density of states, per eV and atom and averaged over about 0.1 eV, is highest (1.32) at −1.40 eV. Within 1.5 eV of the Fermi level it is lowest (0.010) at +0.85 eV.", "The remaining notes are on the crystal's structure and ground state.", "The crystal's relaxation began in space group P3m1 with 9 atoms in the primitive cell, and didn't keep that symmetry.", "The magnetic order is undecided, since the lowest states are too close to rank with confidence."]}, "run_times": {"this_property": ["Our DFT code, r²SCAN+rVV10 single point with density of states (18 atoms, 600 k-points, 3,971-point k-mesh for the density of states, spin-polarised): 32 min on 16 vCPUs (AMD EPYC)."]}}